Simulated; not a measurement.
{"formula": "Sc2WO6", "space_group": "P4_2/mnm", "property": "pair of antisites", "of": {"defect": "Sc and W on each other's sites", "charge": 0}, "method": {"name": "r²SCAN supercell, relaxed in a fixed cell", "program": "dft", "known_error": "It wasn't checked against measurement; in our tests larger cells changed it by up to 0.52 eV, and may change it by more where the two atoms aren't neighbours or leave their sites."}, "notes": ["Two nearby atoms of unlike elements, from among Sc and W, were exchanged in a supercell of 90 atoms that repeats every 10.5 Å, and all atoms were relaxed in the fixed cell.", "Only the neutral defect was calculated, though in a crystal with a gap a charged one may cost less.", "The values leave out spin–orbit coupling.", "The remaining notes are on the crystal's structure and ground state.", "The gap in r²SCAN is typically 20 to 30% too narrow, by our tests.", "With spin–orbit coupling a gap in r²SCAN is usually too narrow, so it needn't be nearer the real one than the gap without."], "values": {"energy_to_exchange_two_nearby_atoms_eV": 0.93}, "structure": {"cell": {"a": 4.755, "c": 9.333}, "sites": [["Sc", "4e", 0, 0, 0.3336], ["W", "2a", 0, 0, 0], ["O", "4f", 0.2875, 0.2875, 0], ["O", "8j", 0.3102, 0.3102, 0.347]], "relaxed_in": "r²SCAN", "starting_structure": "a calculated one from the Alexandria database"}, "ground_state": {"method": "r²SCAN", "program": "dft", "energy_above_hull_meV_per_atom": 9, "magnetic_order": "none"}, "notes_on_the_results": {"notes": ["The pair is Sc–W (3.11 Å), whose exchange takes 0.93 eV.", "The mean distance to the atoms that were nearest to each site goes from 2.10 to 1.93 Å with W on Sc's site (6 O) and from 1.92 to 2.11 Å with Sc on W's site (6 O, which end at 2.02 to 2.24 Å). The distances that shorten by 0.4 Å or more, to under 3.6 Å, are 2 O–O from 3.24 to 2.77 Å.", "The crystal's gap in r²SCAN is 2.91 eV, and the swap leaves no level deep in it, and no free electrons or holes.", "A learned potential (PET-OMat) gave DFT its first guess, and found no other low minimum by pushing the atoms around this pair, leaving aside any in which it goes back.", "The remaining notes are on the crystal's structure and ground state.", "The crystal lies 9 meV per atom above another structure of this formula, one built by analogy with a form of Sc₂TeO₆, in space group P321."]}, "run_times": {"this_property": ["The learned potential PET-OMat, relaxations of a supercell with an antisite pair (90 atoms, 1 defect position): 72 s on 16 vCPUs (AMD EPYC).", "r²SCAN relaxation in a fixed cell, 2 runs (90 atoms, 8 k-points, 6 steps): 55 to 58 s each on 16 vCPUs (AMD EPYC).", "r²SCAN single point, 3 runs (90 atoms): from 60 s (8 k-points, spin-polarised) to 71 s (18 k-points) on 16 vCPUs (AMD EPYC), summing to 3.2 min.", "r²SCAN single point, 2 runs (18 atoms): 14 s (40 k-points) and 23 s (90 k-points) on 4 vCPUs (AMD EPYC).", "Together these used 1.7 vCPU-hours.", "Its runs, timed or not, include those on the perfect crystal."]}}